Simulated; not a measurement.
{"film": "Mo", "face": "Mo(110)", "precursor": "Mo(CH2CHCHCH2)3", "co_reactants": ["CH3CH(CH3)OH"], "about": "A calculated cycle of thermal atomic layer deposition (ALD), in growth on one face of the film itself, so it says nothing of nucleation on another material. Its values are calculated, and use a measurement only where they say so. The precursor and the process may never have been tried, and volatility wasn't calculated. * marks an adsorbed species, (g) a gas and (s) a solid. Formulas show which atoms are joined, and no multiple bonds.", "caveat": "In rev-vdW-DF2's tests of this slab with Cl, CO and an adatom, a finer k-mesh than the energies' moved an energy of adsorption by up to 0.03 eV (1.5%), a wider cell (where the site was the same) by 0.02 eV (0.8%), and more held layers by 0.02 eV (0.9%), where the percentages are of those energies' mean size.", "series": ["Thermal ALD on Mo(110) with CH3CH(CH3)OH, in which the metal's precursor changes", "Thermal ALD on Mo(110) from Mo(CH2CHCHCH2)3, in which the co-reactant changes", "Thermal ALD from Mo(CH2CHCHCH2)3 and CH3CH(CH3)OH, in which the film or its face changes"], "conditions": "Mo(CH2CHCHCH2)3 at 10 Pa for 2 s, then CH3CH(CH3)OH at 100 Pa for 10 s, each followed by 5 s in vacuum.", "method": {"slab": "The slab was cut from the crystal at rev-vdW-DF2's lattice (a = 3.149 Å), and is 6.7 Å thick, with its lowest 50% of atoms held.", "dft": "Plane-wave PAW DFT in our DFT code. Each adsorbed fragment and each step was calculated alone on a slab about 11 to 14 Å wide. Learned potentials proposed poses and paths, and rev-vdW-DF2 gave the structures and the adsorbates' harmonic vibrations. r²SCAN+rVV10, optB88-vdW and RPBE are single points on those. optB88-vdW is close kin to rev-vdW-DF2, so their agreement shows little. RPBE has no dispersion, and can leave a molecule unbound on those structures, which acts as a false barrier to its landing, so its kinetics means little for bulky precursors.", "network": "The steps were listed by rule: the loss of each ligand, the scissions of small fragments, chosen transfers of H and of ligands, and the ways to volatile products. A step outside that list may be faster. A metal complex or silane that any of our cycles doses is taken only in the pose in which it lands, even where a step makes it on the face. Some have a form that is lower by 0.2 to about 2 eV, so such a step can be far too slow. A larger ligand breaks down only by the one or two routes that a rough search with the learned potential PET-MAD found easiest, and takes H in one order. That choice matters: for one Ru precursor, adding other cycles' carbon fragments cut the growth 7 to 600 times, and the precursor's own deposition thousands of times.", "rates": "Harmonic transition-state theory, on the adsorbates' own modes less a saddle's lowest, with those under 50 cm⁻¹ raised to that, and ideal gases with their full entropy. There's no tunnelling, and equivalent paths count once. Diffusion and a molecule's landing in its adsorbed state are assumed to have no barrier. An atom joins or leaves a solid, with no barrier, as a bare adatom. On a flat face a lone one usually lies well above the solid, so the last ligand may leave more easily at a real step or island. A metal atom can also do so with one of the face's O, as at a kink, and in a further run with one halogen. Either can give etching, which may or may not be real. Where DFT's layers of a compound film's own elements, or of Al or Zn, gather into islands, atoms also pass straight between those and the solids, which can speed etching as well as growth, though a step's values are a lone adatom's. Other atoms first have to leave theirs.", "simulation": "Our own mean-field rate equations, with 15 sites a nm² and nothing fitted to measurements, ran from the clean face for up to 100 cycles. Residues can go on building up for thousands, so even a growth that isn't marked as still changing may later fall, or stop. By-products never return, one with a metal, Si or B but no C or H leaves no faster than its vapour pressure in that functional allows (where it isn't also a reactant, and the calculated solids and 100 Pa of O2 can make it up; RPBE's is often many powers of ten above the others', and can give false etching), and the face keeps its structure. In a cycle, residues stay on top and block the face, and a solid that their chemical potentials favour is only noted. The precursor was also run by itself, on the steps that all its cycles on this face share, and once more with its metal's carbides, nitrides, oxides and phosphides free to grow and one atomic layer of the film within reach. Any carbon of its own can also become graphite, with no barrier, in a third such run, and in no other. In those three its own O, and its N except on a nitride, are crowded as its other fragments are. No other solid has a surface of its own, so the model can miss the growth of an oxide that ends a real window. The cycles ended sooner only where they repeated exactly, or were very slow to integrate. Any others are marked as still changing if their deposit varied by over 5% plus 0.005 atoms a nm² in the last 30, unless they swing. A swing's mean can depend on the time steps. Bare foreign adatoms that are under 1e-20 a site name no solid, unless the face also holds islands of them, or bare carbon chains.", "crowding": "A fragment's binding weakens as in DFT's layers of it, or of one with the same two or more atoms other than H, and steeply beyond the densest, which a small cell can make too sharp for a large ligand. Any other, and NH3, is raised by the layer's spreading pressure times its van der Waals footprint, and if it's volatile by at most its binding. Any attraction in DFT's layers is left out, unless single atoms gather into islands. A gas with a calculated vapour pressure counts as volatile above 1e-4 Pa, a sharp switch that can itself start or stop the growth. Only this cycle's own layers lend their curves, so another cycle on this face may crowd the same fragment differently. A molecule that may lie on top of the layer takes almost no room, so one that evaporates slowly can pile up past a layer. A metal complex's saddle is raised as its reactants are, and any other by the mean of its two sides. There are no hydrogen bonds between unlike species, so NH3 and H2O are hindered too much. In 5678 of our rev-vdW-DF2 calculations of a fragment or a saddle in a layer of another, made after this rule was chosen, the mean rise was 0.52 eV, and 0.80 eV by this rule, whose mean error was 0.50 eV (77% of the rises' mean size). 40% of those layers were of O, CO, Cl or F, and 75% on pure metals. A full layer can jam, since a step's products need their whole size in it, which can give a false lack of growth. Growth can be very sensitive to those sizes: making one residue 7% smaller cut one cycle's a hundredfold, and giving fragments that differ only in H their own sizes, in place of one, moved some onsets by over 200 K, in several functionals alike. The model also assumes that H crowds only H, that bare metal atoms crowd only each other, that a co-reactant's own O, N, halogen, Si, B, Al or Zn species crowd only each other (but for O beside a halide or oxide precursor), and that all the rest crowd each other. In DFT's layers those groups do crowd each other. The assumption stands in for a real layer's defects and for reactions on top of it, so the groups' amounts can add up to more than a real face holds. One further run has a single group. Where a layer was calculated in two cells, and its lone fragment binds more strongly in the wider one than in the narrower, that gain is left out, as is any smaller repulsion."}, "checks_against_measurements": ["This model missed our pass mark against published processes (70% of each outcome right, and temperatures within 50 K, better than guessing their median and 75% in order). So did an earlier version, whose cases guided its changes. It ran at its own doses, on flat faces, and is fitted to no case, but wasn't built blind to any. Growth counted, self-limited or not, at any temperature that the paper tried, unless one foreign solid stayed favoured. The figures are rev-vdW-DF2's. Its new cases are too few for a pass. Of 6 processes that grew the metal, it grew it in 3, but all of those are just old cases with one more dose. In 6 that grew an oxide or a nitride, it grew no metal, but nothing else either. For 7 precursors, its temperatures of decomposition were a mean 219 K from the published ones (42% of the absolute temperature; +162 K with its sign), or 120 K (23%; +40 K) if their carbon can become graphite, against 85 K for guessing their median. Many of the published ones are only upper bounds, and one is disputed. On the old cases, which are no test of the changes, it grew the metal in 19 of the 24 that did (RPBE in 4, and rev-vdW-DF2 in 2 if every adsorbate crowds every other), and wrongly in 3 of the 11 that didn't. It was off by 78 K (16%; +58 K) in 18 lowest reported temperatures of growth, against 47 K for guessing, and by 267 K (50%; +255 K) in 8 of decomposition, or 126 K (24%; +37 K) with graphite, against 86 K. Temperatures outside 50 to 650 °C count as those ends, and without graphite 9 of the 15 precursors didn't decompose below 650 °C. Most of the processes that grew the metal burn the ligands of Ru, Rh or Ir, and none confirms the model's growth from a chloride, or of a silicide or an aluminide.", "Against the tabulated enthalpies of 26 whole reactions of 12 precursors (halides, carbonyls and RuO₄), for each molecule of precursor, the mean absolute error was 1.57 eV (47% of the mean size) in rev-vdW-DF2, 1.59 (47%) in r²SCAN+rVV10, 1.94 (57%) in optB88-vdW and 1.76 (52%) in RPBE. Every one was too far uphill in every method, so the methods' spread doesn't show this error. VASP repeated three of them in all but RPBE, and was a further 0.05 to 0.36 eV uphill (2% to 13% of the error). In rev-vdW-DF2, 93 differences between them of over 0.3 eV (5.1 on average) were 15% off, and 95% had the right sign. So rev-vdW-DF2 missed our pass mark (0.5 eV and 15%). For 3 that burn two precursors' ligands, the mean absolute error was 5.53 eV (8.9% of the mean size) in rev-vdW-DF2, 4.46 (7.1%) in r²SCAN+rVV10, 5.67 (9.1%) in optB88-vdW and 4.88 (7.8%) in RPBE. So rev-vdW-DF2 missed our pass mark (the same).", "Against 15 barriers of small molecules on Ru, Rh, Ir and NiAl, derived from measurements (three are those of functionals that match molecular beams, one of them RPBE), the mean absolute error was 0.41 eV (46% of the mean size) in rev-vdW-DF2, 0.50 (55%) in r²SCAN+rVV10, 0.35 (39%) in optB88-vdW and 0.16 (18%) in RPBE. On average rev-vdW-DF2 put the 7 from the gas 0.56 eV (77%) too low, the 5 splittings on the surface 0.29 eV (31%) too low and the 3 recombinations 0.28 eV (22%) too high. In rev-vdW-DF2, 29 differences between them of over 0.2 eV (0.87 on average) were 58% off, and 86% had the right sign. So rev-vdW-DF2 missed our pass mark (0.2 eV and 25%, with differences under 50% off and 85% right in sign). RPBE met it. Trends between faces are barely tested. No measured case had a halogen, a precursor or a large ligand, or was on Mo or a silicide.", "Against 9 binding energies of H, O and small molecules on Ru, Rh and Ir, derived from measurements, the mean absolute error was 0.33 eV (29% of the mean size) in rev-vdW-DF2, 0.49 (43%) in r²SCAN+rVV10, 0.33 (29%) in optB88-vdW and 0.29 (25%) in RPBE. In rev-vdW-DF2, all of them were too strong. RPBE's error is mostly that of NH₃ and two alkanes, which it binds too weakly or not at all. In rev-vdW-DF2, 7 differences between them of over 0.2 eV (0.61 on average) were 25% off, and 100% had the right sign. So rev-vdW-DF2 missed our pass mark (0.2 eV and 25%, with differences under 50% off and 85% right in sign). Trends between faces are barely tested. No measured case had a halogen, a precursor or a large ligand, or was on Mo or a compound."], "this_network": {"fragments": 62, "steps": {"with a saddle": 85, "with no saddle on their lowest proposed path": 1, "with an estimated top": 2}, "layers": 11}, "how_steps_are_given": "Each functional's list is the reaction energy and the barrier (electronic, in eV), and log10 of the rate constant per second at 200, 300 and 400 °C. All are for the bare face, and count from reactants that lie apart, so crowding changes them. A rate is the constant times each reactant's coverage, and a landing's is for one site at its dose's pressure. The bonds and the prefactor are rev-vdW-DF2's, and the prefactor goes with the electronic barrier at 300 °C. The lists of fastest steps rank only scissions, chosen transfers and desorption, and not additions or most other reverse steps, which may be faster.", "cycle": {"simulation": "rev-vdW-DF2's at 400 °C", "outcome": "no growth of Mo, with solid C favoured", "route": "A closed route for one unit of film, which doesn't run at any useful rate. It's pieced together from the commonest steps in any of that simulation's cycles, with a preference for taking up a co-reactant and for ordinary by-products.", "net": {"reaction": "Mo(CH2CHCHCH2)3(g) + 15 CH3CH(CH3)OH(g) → Mo(s) + 15 CH3C(CH3)O(g) + 12 CH4(g)", "electronic energy, and free energy at 200, 300 and 400 °C with each gas at 1 bar, in eV": {"rev-vdW-DF2": [-2.91, -13.4, -15.28, -17.14], "r²SCAN+rVV10": [-2.62, -13.11, -14.99, -16.85], "optB88-vdW": [-3.42, -13.91, -15.78, -17.64], "RPBE": [-7.05, -17.54, -19.41, -21.28]}, "agreement": "The functionals agree on the sign at 300 °C, where they differ by up to 4.42 eV, or 27% of its mean size.", "by_other_methods": {"about": "Enthalpy at 298 K, partly from measurement. The gases and the solid's free atoms are in each method, in Gaussians, with rev-vdW-DF2's vibrations. The atoms condense by their elements' measured enthalpies of sublimation (CRC Handbook, 2000), and a compound forms from its elements in rev-vdW-DF2. It has no spin–orbit coupling, whose lowering of a heavy atom would put deposition further downhill. No rate or simulation uses it. Against the tabulated enthalpies of 12 reductions of gaseous halides and oxides by H₂, the mean absolute error was 0.46 eV (20% of the mean size) in ωB97M-V, 0.55 (23%) in ωB97M(2) and 0.35 (15%) in CCSD(T). So ωB97M-V missed our pass mark (0.5 eV and 15%). On the 26 reactions by which the slabs' methods were checked, the mean absolute error was 0.72 eV (21% of the mean size) in ωB97M-V, 0.85 (25%) in ωB97M(2) and 0.32 (9.4%) in CCSD(T). On the 3 that burn ligands, the mean absolute error was 1.68 eV (2.7% of the mean size) in ωB97M-V, 1.68 (2.7%) in ωB97M(2) and 0.32 (2.1%) in CCSD(T) (on the 1 that gave a value). No scored case had Rh or Ir.", "enthalpy_at_25_°C_eV": {"CCSD(T)": -3.83, "ωB97M-V": -4.88, "ωB97M(2)": -4.08}}}, "doses": [{"dose": "Mo(CH2CHCHCH2)3", "sum": "Mo(CH2CHCHCH2)3(g) + 30 H* → Mo(s) + 12 CH4(g)", "steps": [{"step": "Mo(CH2CHCHCH2)3(g) → Mo(CH2CHCHCH2)3*", "rev-vdW-DF2": [-6.94, 0.0, 3.7, 3.7, 3.6], "r²SCAN+rVV10": [-7.72, 0.0, 3.7, 3.7, 3.6], "optB88-vdW": [-6.38, 0.0, 3.7, 3.7, 3.6], "RPBE": [-3.65, 0.0, 3.7, 3.7, 3.6]}, {"step": "Mo(CH2CHCHCH2)3* → Mo(CH2CHCHCH2)2(CH2CHCCH2)* + H*", "rev-vdW-DF2": [-0.38, 0.52, 9.1, 9.9, 10.4], "r²SCAN+rVV10": [-0.42, 0.56, 8.7, 9.5, 10.1], "optB88-vdW": [-0.37, 0.55, 8.8, 9.6, 10.2], "RPBE": [-0.36, 0.55, 8.7, 9.6, 10.2], "bonds_at_the_saddle": "C–H 1.65 Å", "log10_prefactor": 14.4}, {"step": "Mo(CH2CHCHCH2)2(CH2CHCCH2)* → Mo(CH2CHCHCH2)2* + CH2CHCCH2*", "rev-vdW-DF2": [-0.36, 0.3, 10.4, 10.9, 11.2], "r²SCAN+rVV10": [-0.39, 0.3, 10.4, 10.9, 11.2], "optB88-vdW": [-0.43, 0.33, 10.1, 10.6, 11.0], "RPBE": [-0.52, 0.31, 10.3, 10.8, 11.1], "bonds_at_the_saddle": "Mo–C 3.28 Å", "log10_prefactor": 13.5}, {"step": "Mo(CH2CHCHCH2)2* → Mo(CH2CHCHCH2)(CH2CHCCH2)* + H*", "rev-vdW-DF2": [-0.32, 0.59, 8.1, 9.0, 9.6], "r²SCAN+rVV10": [-0.41, 0.62, 7.7, 8.7, 9.4], "optB88-vdW": [-0.28, 0.63, 7.7, 8.6, 9.3], "RPBE": [-0.23, 0.64, 7.5, 8.5, 9.2], "bonds_at_the_saddle": "C–H 1.67 Å", "log10_prefactor": 14.1}, {"step": "Mo(CH2CHCHCH2)(CH2CHCCH2)* → Mo(CH2CHCHCH2)* + CH2CHCCH2*", "rev-vdW-DF2": [-0.36, 0.72, 5.9, 7.2, 8.2], "r²SCAN+rVV10": [-0.39, 0.86, 4.4, 6.0, 7.2], "optB88-vdW": [-0.34, 0.63, 6.8, 8.0, 8.9], "RPBE": [-0.48, 0.67, 6.5, 7.7, 8.6], "bonds_at_the_saddle": "Mo–C 2.54 Å", "log10_prefactor": 13.6}, {"step": "Mo(CH2CHCHCH2)* → Mo* + CH2CHCHCH2*", "rev-vdW-DF2": [0.05, 0.66, 5.9, 7.2, 8.2], "r²SCAN+rVV10": [0.04, 0.72, 5.4, 6.8, 7.8], "optB88-vdW": [0.04, 0.56, 7.0, 8.1, 8.9], "RPBE": [0.0, 0.56, 7.0, 8.2, 9.0], "bonds_at_the_saddle": "Mo–C 2.94 Å", "log10_prefactor": 13.1}, {"step": "CH2CHCHCH2* → CH2CHCCH2* + H*", "rev-vdW-DF2": [-0.56, 0.35, 10.6, 11.1, 11.4], "r²SCAN+rVV10": [-0.62, 0.37, 10.4, 10.9, 11.3], "optB88-vdW": [-0.55, 0.38, 10.3, 10.8, 11.2], "RPBE": [-0.54, 0.38, 10.3, 10.8, 11.2], "bonds_at_the_saddle": "C–H 1.64 Å", "log10_prefactor": 14.2}, {"step": "CH2CHCCH2* → CH2CHCCH* + H*", "times": "3", "rev-vdW-DF2": [-0.73, 0.28, 11.3, 11.6, 11.9], "r²SCAN+rVV10": [-0.81, 0.28, 11.3, 11.6, 11.9], "optB88-vdW": [-0.67, 0.34, 10.6, 11.1, 11.5], "RPBE": [-0.69, 0.31, 11.0, 11.4, 11.7], "bonds_at_the_saddle": "C–H 1.49 Å", "log10_prefactor": 14.1}, {"step": "CH2CHCCH* → CHCHCCH* + H*", "times": "3", "rev-vdW-DF2": [-0.33, 0.51, 9.1, 9.9, 10.4], "r²SCAN+rVV10": [-0.38, 0.54, 8.8, 9.6, 10.2], "optB88-vdW": [-0.33, 0.54, 8.7, 9.5, 10.1], "RPBE": [-0.28, 0.55, 8.7, 9.5, 10.1], "bonds_at_the_saddle": "C–H 1.61 Å", "log10_prefactor": 14.3}, {"step": "CHCHCCH* → C2H2* + CHC*", "times": "3", "rev-vdW-DF2": [-0.95, 0.41, 8.9, 9.6, 10.1], "r²SCAN+rVV10": [-1.09, 0.4, 9.0, 9.7, 10.2], "optB88-vdW": [-0.95, 0.46, 8.4, 9.2, 9.8], "RPBE": [-0.97, 0.46, 8.4, 9.2, 9.8], "bonds_at_the_saddle": "C–C 1.85 Å", "log10_prefactor": 13.2}, {"step": "C2H2* → 2 CH*", "times": "3", "rev-vdW-DF2": [-0.02, 1.07, 2.5, 4.4, 5.8], "r²SCAN+rVV10": [-0.13, 1.07, 2.5, 4.4, 5.8], "optB88-vdW": [-0.04, 1.06, 2.6, 4.5, 5.8], "RPBE": [-0.05, 1.07, 2.5, 4.4, 5.8], "bonds_at_the_saddle": "C–C 2.02 Å", "log10_prefactor": 13.8}, {"step": "CHC* → C2* + H*", "times": "3", "rev-vdW-DF2": [-0.15, 1.0, 3.8, 5.5, 6.6], "r²SCAN+rVV10": [-0.21, 1.02, 3.6, 5.3, 6.5], "optB88-vdW": [-0.14, 1.05, 3.3, 5.1, 6.3], "RPBE": [-0.1, 1.05, 3.3, 5.0, 6.3], "bonds_at_the_saddle": "C–H 1.39 Å", "log10_prefactor": 14.3}, {"step": "C2* → 2 C*", "times": "3", "rev-vdW-DF2": [0.13, 1.78, -5.2, -2.0, 0.3], "r²SCAN+rVV10": [0.1, 1.82, -5.6, -2.3, 0.1], "optB88-vdW": [0.21, 1.78, -5.1, -1.9, 0.4], "RPBE": [0.35, 1.74, -4.7, -1.5, 0.7], "bonds_at_the_saddle": "C–C 2.06 Å", "log10_prefactor": 13.7}, {"step": "C* + H* → CH*", "times": "6", "rev-vdW-DF2": [0.01, 1.12, 1.5, 3.6, 5.0], "r²SCAN+rVV10": [0.03, 1.21, 0.5, 2.7, 4.3], "optB88-vdW": [-0.04, 1.13, 1.4, 3.5, 4.9], "RPBE": [-0.16, 1.08, 1.9, 3.9, 5.3], "bonds_at_the_saddle": "C–H 1.53 Å", "log10_prefactor": 13.4}, {"step": "CH* + H* → CH2*", "times": "12", "rev-vdW-DF2": [0.77, 0.94, 3.1, 4.8, 6.1], "r²SCAN+rVV10": [0.85, 1.01, 2.4, 4.3, 5.6], "optB88-vdW": [0.77, 0.97, 2.8, 4.6, 5.9], "RPBE": [0.75, 0.93, 3.2, 4.9, 6.2], "bonds_at_the_saddle": "C–H 1.51 Å", "log10_prefactor": 13.1}, {"step": "CH2* + H* → CH3*", "times": "12", "rev-vdW-DF2": [0.24, 0.89, 3.0, 4.7, 5.9], "r²SCAN+rVV10": [0.32, 1.0, 1.8, 3.7, 5.0], "optB88-vdW": [0.21, 0.9, 2.9, 4.6, 5.8], "RPBE": [0.2, 0.89, 3.0, 4.7, 5.9], "bonds_at_the_saddle": "C–H 1.59 Å", "log10_prefactor": 12.5}, {"step": "CH3* + H* → CH4*", "times": "12", "rev-vdW-DF2": [0.81, 1.49, -2.4, 0.4, 2.4], "r²SCAN+rVV10": [0.96, 1.61, -3.6, -0.6, 1.6], "optB88-vdW": [0.68, 1.48, -2.3, 0.5, 2.5], "RPBE": [0.33, 1.39, -1.3, 1.3, 3.2], "bonds_at_the_saddle": "C–H 1.37 Å", "log10_prefactor": 13.6}, {"step": "CH4* → CH4(g)", "times": "12", "rev-vdW-DF2": [0.12, 0.12, 11.2, 11.2, 11.2], "r²SCAN+rVV10": [0.16, 0.16, 10.8, 10.9, 10.9], "optB88-vdW": [0.16, 0.16, 10.8, 10.9, 11.0], "RPBE": [-0.08, 0.0, 13.0, 13.0, 12.7], "log10_prefactor": 12.3}, {"step": "Mo* → Mo(s)", "reaction_energy_eV": {"rev-vdW-DF2": -1.12, "r²SCAN+rVV10": -1.18, "optB88-vdW": -1.03, "RPBE": -0.99}}]}, {"dose": "CH3CH(CH3)OH", "sum": "15 CH3CH(CH3)OH(g) → 15 CH3C(CH3)O(g) + 30 H*", "steps": [{"step": "CH3CH(CH3)OH(g) → CH3CH(CH3)OH*", "times": "15", "rev-vdW-DF2": [-1.03, 0.0, 5.0, 5.0, 4.9], "r²SCAN+rVV10": [-1.19, 0.0, 5.0, 5.0, 4.9], "optB88-vdW": [-1.08, 0.0, 5.0, 5.0, 4.9], "RPBE": [-0.13, 0.0, 2.0, 1.9, 1.9]}, {"step": "CH3CH(CH3)OH* → CH3CH(CH3)O* + H*", "times": "15", "rev-vdW-DF2": [-1.58, 0.28, 11.7, 12.0, 12.1], "r²SCAN+rVV10": [-1.7, 0.29, 11.6, 11.9, 12.1], "optB88-vdW": [-1.6, 0.3, 11.5, 11.8, 12.0], "RPBE": [-1.34, 0.37, 10.8, 11.2, 11.5], "bonds_at_the_saddle": "O–H 1.18 Å", "log10_prefactor": 14.4}, {"step": "CH3CH(CH3)O* → CH3C(CH3)O* + H*", "times": "15", "rev-vdW-DF2": [0.02, 0.81, 5.9, 7.1, 8.0], "r²SCAN+rVV10": [-0.02, 0.83, 5.6, 6.9, 7.8], "optB88-vdW": [0.09, 0.9, 4.9, 6.2, 7.3], "RPBE": [0.21, 0.97, 4.2, 5.7, 6.8], "bonds_at_the_saddle": "C–H 1.57 Å", "log10_prefactor": 14.2}, {"step": "CH3C(CH3)O* → CH3C(CH3)O(g)", "times": "15", "rev-vdW-DF2": [1.91, 1.91, -1.8, 1.7, 4.1], "r²SCAN+rVV10": [2.15, 2.15, -4.3, -0.3, 2.4], "optB88-vdW": [1.95, 1.95, -2.1, 1.4, 3.9], "RPBE": [0.7, 0.7, 11.2, 12.4, 13.1], "log10_prefactor": 18.6}]}]}, "competing_reactions": {"fastest_steps_of_each_reactant_and_ligand": {"Mo(CH2CHCHCH2)3*": [{"step": "Mo(CH2CHCHCH2)3* → Mo(CH2CHCHCH2)2(CH2CHCCH2)* + H*", "values": "as above"}, {"step": "Mo(CH2CHCHCH2)3* → Mo(CH2CHCHCH2)2* + CH2CHCHCH2*", "rev-vdW-DF2": [-0.17, 0.88, 4.5, 6.1, 7.3], "r²SCAN+rVV10": [-0.2, 0.94, 3.8, 5.6, 6.8], "optB88-vdW": [-0.26, 0.84, 4.9, 6.5, 7.6], "RPBE": [-0.35, 0.78, 5.6, 7.0, 8.0], "bonds_at_the_saddle": "Mo–C 3.18 Å", "log10_prefactor": 13.9}, {"step": "Mo(CH2CHCHCH2)3* → Mo(CH2CHCHCH2)3(g)", "rev-vdW-DF2": [6.94, 6.94, -58.4, -44.8, -35.3], "r²SCAN+rVV10": [7.72, 7.72, -66.8, -51.7, -41.1], "optB88-vdW": [6.38, 6.38, -52.4, -39.8, -31.0], "RPBE": [3.65, 3.65, -23.3, -15.8, -10.6], "log10_prefactor": 16.2}], "CH3CH(CH3)OH*": [{"step": "CH3CH(CH3)OH* → CH3CH(CH3)O* + H*", "values": "as above"}, {"step": "CH3CH(CH3)OH* → CH3CH(CH3)OH(g)", "rev-vdW-DF2": [1.03, 1.03, 6.5, 8.3, 9.5], "r²SCAN+rVV10": [1.19, 1.19, 4.8, 6.8, 8.2], "optB88-vdW": [1.08, 1.08, 5.9, 7.8, 9.1], "RPBE": [0.13, 0.13, 13.0, 13.1, 13.1], "log10_prefactor": 17.3}, {"step": "CH3CH(CH3)OH* → CH3CH(CH2)OH* + H*", "rev-vdW-DF2": [-0.52, 0.69, 6.6, 7.6, 8.3], "r²SCAN+rVV10": [-0.64, 0.69, 6.6, 7.6, 8.3], "optB88-vdW": [-0.44, 0.77, 5.8, 6.9, 7.7], "RPBE": [-0.16, 0.97, 3.6, 5.1, 6.2], "bonds_at_the_saddle": "C–H 1.54 Å", "log10_prefactor": 13.7}], "CH2CHCHCH2*": [{"step": "CH2CHCHCH2* → CH2CHCCH2* + H*", "values": "as above"}, {"step": "CH2CHCHCH2* → CH2CHCHCH2(g)", "rev-vdW-DF2": [2.9, 2.9, -13.1, -7.6, -3.7], "r²SCAN+rVV10": [3.27, 3.27, -17.0, -10.8, -6.5], "optB88-vdW": [2.67, 2.67, -10.7, -5.6, -2.0], "RPBE": [1.49, 1.49, 1.9, 4.8, 6.8], "log10_prefactor": 17.9}]}, "the_precursor_alone": {"about": "One dose and purge of the precursor on the clean face at 400 °C, in rev-vdW-DF2's simulation.", "gases_given_off_less_taken_up_per_nm2": {"H2(g)": 11, "Mo(CH2CHCHCH2)3(g)": -1.2, "CH2CHCHCH2(g)": 0.034}, "left_on_each_nm2": {"C2*": 6.7, "C*": 0.86}, "one_of_its_routes": "Mo(CH2CHCHCH2)3(g) → Mo(s) + 9 H2(g) + 6 C2*", "steps": [{"step": "Mo(CH2CHCHCH2)3(g) → Mo(CH2CHCHCH2)3*", "values": "as above"}, {"step": "Mo(CH2CHCHCH2)3* → Mo(CH2CHCHCH2)2(CH2CHCCH2)* + H*", "values": "as above"}, {"step": "Mo(CH2CHCHCH2)2(CH2CHCCH2)* → Mo(CH2CHCHCH2)2* + CH2CHCCH2*", "values": "as above"}, {"step": "Mo(CH2CHCHCH2)2* → Mo(CH2CHCHCH2)(CH2CHCCH2)* + H*", "values": "as above"}, {"step": "Mo(CH2CHCHCH2)(CH2CHCCH2)* → Mo(CH2CHCHCH2)* + CH2CHCCH2*", "values": "as above"}, {"step": "Mo(CH2CHCHCH2)* → Mo* + CH2CHCHCH2*", "values": "as above"}, {"step": "CH2CHCHCH2* → CH2CHCCH2* + H*", "values": "as above"}, {"step": "CH2CHCCH2* → CH2CHCCH* + H*", "times": "3", "values": "as above"}, {"step": "CH2CHCCH* → CHCHCCH* + H*", "times": "3", "values": "as above"}, {"step": "CHCHCCH* → C2H2* + CHC*", "times": "3", "values": "as above"}, {"step": "C2H2* → CHC* + H*", "times": "3", "rev-vdW-DF2": [-0.03, 1.07, 3.5, 5.3, 6.5], "r²SCAN+rVV10": [-0.08, 1.12, 3.0, 4.8, 6.1], "optB88-vdW": [-0.01, 1.1, 3.2, 5.0, 6.3], "RPBE": [0.01, 1.12, 3.0, 4.9, 6.2], "bonds_at_the_saddle": "C–H 1.69 Å", "log10_prefactor": 14.7}, {"step": "CHC* → C2* + H*", "times": "6", "values": "as above"}, {"step": "2 H* → H2*, with no saddle by assumption", "times": "9", "note": "Many starts of H2* fell apart as they relaxed on the learned potential PET-MAD, so the simulation lets it split and rejoin with no saddle, beside any path that has one. DFT didn't test that.", "reaction_energy_eV": {"rev-vdW-DF2": 1.01, "r²SCAN+rVV10": 1.13, "optB88-vdW": 0.99, "RPBE": 0.95}}, {"step": "H2* → H2(g)", "times": "9", "rev-vdW-DF2": [0.4, 0.4, 10.5, 11.1, 11.6], "r²SCAN+rVV10": [0.49, 0.49, 9.5, 10.3, 10.9], "optB88-vdW": [0.35, 0.35, 11.0, 11.6, 11.9], "RPBE": [0.21, 0.21, 12.6, 12.8, 13.0], "log10_prefactor": 14.7}, {"step": "Mo* → Mo(s)", "values": "as above"}]}, "by_thermodynamics": {"about": "Each reactant's most favourable overall reaction by itself or with the film, whatever its rate, among the calculated solids and this network's gases, by rev-vdW-DF2's free energy at 300 °C.", "Mo(CH2CHCHCH2)3": {"reaction": "23 Mo(s) + Mo(CH2CHCHCH2)3(g) → 12 Mo2C(s) + 9 H2(g)", "electronic energy, and free energy at 200, 300 and 400 °C with each gas at 1 bar, in eV": {"rev-vdW-DF2": [-8.27, -14.92, -15.85, -16.83], "r²SCAN+rVV10": [-6.87, -13.52, -14.46, -15.43], "optB88-vdW": [-7.61, -14.26, -15.19, -16.16], "RPBE": [-5.24, -11.89, -12.82, -13.8]}, "agreement": "The functionals agree on the sign at 300 °C, where they differ by up to 3.03 eV, or 21% of its mean size."}, "CH3CH(CH3)OH": {"reaction": "13/2 Mo(s) + CH3CH(CH3)OH(g) → 3 Mo2C(s) + 1/2 MoO2(s) + 4 H2(g)", "electronic energy, and free energy at 200, 300 and 400 °C with each gas at 1 bar, in eV": {"rev-vdW-DF2": [-1.43, -3.79, -4.09, -4.41], "r²SCAN+rVV10": [-0.98, -3.34, -3.64, -3.96], "optB88-vdW": [-1.47, -3.83, -4.13, -4.45], "RPBE": [-0.16, -2.52, -2.82, -3.14]}, "agreement": "The functionals agree on the sign at 300 °C, where they differ by up to 1.31 eV, or 36% of its mean size."}}, "decomposition_in_the_gas": {"method": "Single points in Gaussian bases in our DFT code, on PBE0-D3(BJ) structures, for the single steps that a search with the learned potential OrbMol-v2 found likeliest. Saddles have transition-state theory's rates, and bonds that break without one a ceiling, from rejoining at every collision. The rates are for 10 Pa of the vapour in 100 Pa of N2, and are forward ones alone, so less is lost where the products rejoin. Surfaces, chains and routes of several steps aren't counted, and can be far faster. Against 5 measured rates of silanes' and aluminium alkyls' eliminations at high pressure, the rates were off by a mean factor of 18.1 in ωB97M-V, 19.8 in PBE0-D3(BJ) and 86.0 in r²SCAN-D4. As free-energy barriers, in ωB97M-V, 8 differences between them of over 0.2 eV (0.68 on average) were 29% off, and 100% had the right sign. So ωB97M-V missed our pass mark (tenfold, with differences under 50% off and 85% right in sign). No transition metal's rate was checked, nor the slowing at low pressure. These rates aren't in the simulation.", "Mo(CH2CHCHCH2)3": {"fastest_at_400_°C": "Mo(CH2CHCHCH2)3 → Mo(CH2CHCHCH2)2 + CH2CHCHCH2", "doubts": ["Some of these results are doubtful; see the notes after them."], "log10 of a ceiling on the calculated channels' forward rate per second at 200, 300 and 400 °C": {"ωB97M-V": [4.3, 6.0, 6.5], "PBE0-D3(BJ)": [4.0, 5.9, 6.5], "r²SCAN-D4": [4.0, 5.9, 6.5], "ωB97M(2)": [-1.0, 2.9, 5.4], "CCSD(T)": [1.0, 4.5, 6.1]}, "notes_on_the_results": {"doubts": ["The fastest channel, Mo(CH2CHCHCH2)3 → Mo(CH2CHCHCH2)2 + CH2CHCHCH2, needs a change of spin, so its real rate may be lower by many powers of ten.", "ωB97M-V's energy of Mo(CH2CHCHCH2)3 → Mo(CH2CHCHCH2)2 + CH2CHCHCH2 is 32 kJ/mol below CCSD(T)'s 198 (both electronic), so the main value is unsure.", "The energy of Mo(CH2CHCHCH2)3 → Mo(CH2CHCHCH2)2 + CH2CHCHCH2 by ωB97M(2) lies 47 kJ/mol outside the other functionals' 165 to 169 (all electronic). Either side may be wrong."]}}, "CH3CH(CH3)OH": {"fastest_at_400_°C": "CH3CH(CH3)OH → CH3CHCH2 + H2O", "log10 of the calculated channels' forward rate per second at 200, 300 and 400 °C": {"ωB97M-V": [-16.1, -10.9, -7.3], "PBE0-D3(BJ)": [-15.7, -10.5, -6.9], "r²SCAN-D4": [-14.0, -9.2, -5.6], "ωB97M(2)": [-16.6, -11.3, -7.6], "CCSD(T)": [-16.9, -11.6, -7.8]}}}}, "simulated_growth": {"about": "Simulated every 25 °C. Growth is the metal's atoms a nm² in the last cycle, and counts from 0.15. It's unlimited, as in chemical vapour deposition, if it's over 30 or if a dose of the precursor by itself still deposits over a quarter as much after 200 to 1,900 s of it, on the shared steps, which lack any traps or routes that this cycle's add. That deposit may then still be changing, by tenfold or more. What one reactant deposits otherwise is named at about that share, and etching is a net loss of the metal. Such rates assume an endless supply of gas. Self-limited growth needn't be saturated, since the cycle may clear the residues that stop a reactant by itself. A window is where growth is self-limited, the metal's share of the deposit is within 9 at.% of the film's, the precursor doesn't go on depositing with its residues, and no foreign solid is named. One is named only if it's favoured at the end of every dose (in unlimited growth, of the precursor's), among the elements and the incomplete set of compounds, nearly all binary, that were calculated. The face also has to hold over one atom a nm² of each of its foreign elements, even if only in whole ligands, so a solid may be favoured within a window too. Of several, the one that gains most for each of its atoms is named, though another may be more stable. All four functionals put every checked deposition from a halide, a carbonyl or RuO4 too far uphill, by about half of its enthalpy's mean size, so a lack of growth, or etching, may be false even where they agree.", "doubt": "As the precursor lands, a ligand already lets go of much of its hold on the metal, so its binding includes that, and its first barriers aren't those of the whole molecule. Whether a search finds such a form is partly chance, and can make similar precursors' binding differ by over 2 eV. The precursor's carbon has no sink in the model's main runs, so any that stays shuts the face, and limits the growth by assumption. A lack of deposition by the precursor alone, or a window's upper end, is therefore no sign that it's stable. In the other limit, if its carbon can also become graphite with no barrier, which may be too easy, the precursor alone first goes on depositing at 125 °C in rev-vdW-DF2. Only bare C atoms and chains become graphite, so any other fragments can jam the face, and delay that by over 100 K.", "rev-vdW-DF2": {"outcomes": {"50 to 175 °C": "no growth of Mo, with solid MoC favoured", "200 to 650 °C": "no growth of Mo, with solid C favoured"}, "°C": [100, 150, 200, 250, 300, 350, 400], "Mo in a cycle": [0, 0, 0, 0, 0, 0, 0], "Mo from the precursor alone, with no sink for its carbon": [0.028, 0, 0, 0, 0, 0, 0], "Mo from the precursor alone, if its residues can form solids, and its carbon graphite, with no barrier": [0.13, 3.5, 5.6, 1800, 140000, 130000, 130000], "C left in broken ligands by its first dose": [9.1, 14, 14, 14, 14, 14, 14], "at_400_°C_where_the_cycles_give_no_growth": {"left_on_each_nm2": {"C2*": 6.7, "C*": 0.86}, "most_limiting_step": "The face is still slowly filling with C, of which the doses remove less than they bring."}}, "r²SCAN+rVV10": {"outcomes": {"50 to 200 °C": "no growth of Mo, with solid MoC favoured", "225 to 650 °C": "no growth of Mo, with solid C favoured"}, "°C": [100, 150, 200, 250, 300, 350, 400], "Mo in a cycle": [0, 0, 0, 0, 0, 0, 0], "Mo from the precursor alone, with no sink for its carbon": [0, 0, 0, 0, 0, 0, 0], "Mo from the precursor alone, if its residues can form solids, and its carbon graphite, with no barrier": [0, 3.4, 3.5, 8.1, 1800, 130000, 130000], "C left in broken ligands by its first dose": [8.7, 11, 14, 14, 14, 14, 14], "at_400_°C_where_the_cycles_give_no_growth": {"left_on_each_nm2": {"C2*": 6.9, "C*": 0.39}, "most_limiting_step": "The face is still slowly filling with C, of which the doses remove less than they bring."}}, "optB88-vdW": {"outcomes": {"50 to 150 °C": "no growth of Mo, with solid MoC favoured", "175 to 650 °C": "no growth of Mo, with solid C favoured"}, "°C": [100, 150, 200, 250, 300, 350, 400], "Mo in a cycle": [0, 0, 0, 0, 0, 0, 0], "Mo from the precursor alone, with no sink for its carbon": [0, 0, 0, 0, 0, 0, 0], "Mo from the precursor alone, if its residues can form solids, and its carbon graphite, with no barrier": [2.7, 3.7, 780, 15000, 120000, 130000, 130000], "C left in broken ligands by its first dose": [14, 14, 14, 14, 14, 14, 14], "at_400_°C_where_the_cycles_give_no_growth": {"left_on_each_nm2": {"C2*": 6.6, "C*": 1.0}, "most_limiting_step": "The face is still slowly filling with C, of which the doses remove less than they bring."}}, "RPBE": {"outcomes": {"50 to 125 °C": "no growth of Mo, with solid Mo2C favoured", "150 to 650 °C": "no growth of Mo, with solid C favoured"}, "°C": [100, 150, 200, 250, 300, 350, 400], "Mo in a cycle": [0, 0, 0, 0, 0, 0, 0], "Mo from the precursor alone, with no sink for its carbon": [0, 0, 0, 0, 0, 0, 0], "Mo from the precursor alone, if its residues can form solids, and its carbon graphite, with no barrier": [4.9, 120, 2100, 20000, 110000, 130000, 130000], "C left in broken ligands by its first dose": [12, 12, 12, 12, 12, 12, 12], "at_400_°C_where_the_cycles_give_no_growth": {"left_on_each_nm2": {"C2*": 5.8, "C*": 0.96}, "most_limiting_step": "The face is still slowly filling with C, of which the doses remove less than they bring."}}, "rev-vdW-DF2, if every adsorbate crowds every other": {"50 to 100 °C": "no growth of Mo, with solid MoC favoured", "125 to 650 °C": "no growth of Mo, with solid C favoured"}}, "one_simulated_cycle": {"about": "Cycle 100 of rev-vdW-DF2's simulation at 400 °C, on each nm². Only the largest amounts are given.", "doses": [{"dose": "Mo(CH2CHCHCH2)3", "gases_given_off_less_taken_up": {}, "left_after_its_purge": {"C2*": 6.7, "C*": 0.86}}, {"dose": "CH3CH(CH3)OH", "gases_given_off_less_taken_up": {}, "left_after_its_purge": {"C2*": 6.7, "C*": 0.86}}]}, "simulated_window_up_to_400_°C": {"rev-vdW-DF2": "none", "r²SCAN+rVV10": "none", "optB88-vdW": "none", "RPBE": "none", "agreement": "No functional has one.", "rev-vdW-DF2, if every adsorbate crowds every other": "none"}}